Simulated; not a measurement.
{"material": "amorphous Si₀.₇P₀.₃O₂.₁₅ on GaN", "family": "amorphous insulators on GaN and silicon carbide", "design": {"channel": "GaN", "host": "Si", "guest": "P", "share": 0.3, "nitrogen": 0}, "what": "one cell of amorphous Si₀.₇P₀.₃O₂.₁₅", "formula": "O73P10Si24", "method": "Quenched from the melt with the learned potential PET-MAD, which also gave the vibrations, and relaxed with its cell in r²SCAN (our DFT code). The gap with vibrations is from one snapshot, so its difference from the gap at rest is noisy. A gap is at Γ. It passes over one filled level for every 20 anions, and up to as many empty ones that are spread over fewer than ten atoms. The optical permittivity is from r²SCAN in VASP.", "check_against_measurements": {"summary": "Barriers for holes were compared with 18 photoemission values from three groups, mostly of simple oxides on GaN. A change of insulator within one group's values was 0.63 eV off, against 1.03 eV for predicting no change, but among the metal oxides alone it was hardly better than predicting no change. Barriers for electrons failed the same check (1.6 eV off, no better than no change), and oxynitrides, the interface's own dipole and the other properties are unchecked.", "properties": {"barrier for holes": {"bar": "missed, with an error in a change of 0.63 eV, where 0.5 was allowed and predicting no change gives 1.03", "least_change_taken_as_resolved": "0.65 eV"}}, "failed": {"barrier for electrons": "an error in a change of 1.63 eV, against a bar of 0.50 and 1.60 for predicting no change"}}, "known_limit": "Against 12 measured cases on GaN and SiC, ten of this method's conduction edges were within about 0.8 eV, as often high as low. MgO's was about 3 eV too low, and that of an oxide of Al and Ti 1.5 eV too high. So a change in the barrier for electrons between insulators was no better than predicting none.", "caveats": ["By our own rule, a cell is partly crystallised if its cations' strongest Bragg peak is over half a perfect crystal's. Glassy ones have 0.15 to 0.4 of it, and some lie between.", "The hybrid's gaps of these glasses can miss those of real films by about 2 eV either way. Silica's is 9.9 eV against a measured 8.9 (Afanas'ev and Stesmans, 2000), and MgO's barriers on GaN are 2.3 eV for holes and 0.1 for electrons, against a measured 1.2 and 2.8 (Supardan and colleagues, 2019)."], "quench_ps": 13.8, "partly_crystallised": false, "density_g_cm3": 2.226, "optical_permittivity_zz": 2.151, "gap_ev": {"r2scan": 5.645, "hse06": 6.739, "dielectric_dependent_pbe0": 9.745, "dielectric_dependent_pbe0_with_vibrations": 9.28}, "cations": {"P": {"anions_around": 4.0, "median_bond_angstrom": 1.566}, "Si": {"anions_around": 4.0, "median_bond_angstrom": 1.622}}, "largest_force_left_ev_angstrom": 0.045, "structure_from_learned_potential": {"lattice_angstrom": [[11.743, 0.0, 0.0], [0.0, 11.743, 0.0], [0.0, 0.0, 11.743]], "sites_fractional": [["Si", 0.319, 0.6877, 0.8936], ["P", 0.2231, 0.4636, 0.5239], ["Si", 0.8589, 0.6572, 0.4409], ["O", 0.0423, 0.0923, 0.7135], ["Si", 0.9017, 0.7824, 0.2163], ["O", 0.6994, 0.4561, 0.6089], ["P", 0.2623, 0.1177, 0.3799], ["O", 0.2568, 0.1963, 0.0697], ["O", 0.4292, 0.6192, 0.3622], ["O", 0.0633, 0.5157, 0.8222], ["O", 0.2478, 0.6786, 0.2372], ["Si", 0.0889, 0.8053, 0.8606], ["O", 0.6094, 0.198, 0.3165], ["O", 0.0566, 0.2559, 0.1346], ["O", 0.5716, 0.2791, 0.6237], ["O", 0.6719, 0.9634, 0.7527], ["O", 0.8328, 0.7199, 0.32], ["O", 0.8555, 0.7217, 0.1004], ["P", 0.2576, 0.3213, 0.7213], ["Si", 0.1784, 0.4757, 0.8875], ["P", 0.5725, 0.4048, 0.9758], ["Si", 0.7423, 0.5822, 0.6445], ["O", 0.7521, 0.6532, 0.5258], ["O", 0.5982, 0.7173, 0.9353], ["O", 0.079, 0.9403, 0.8577], ["O", 0.1472, 0.2697, 0.7447], ["O", 0.1008, 0.4184, 0.4922], ["P", 0.0554, 0.2345, 0.2643], ["Si", 0.1184, 0.0681, 0.827], ["O", 0.4194, 0.1407, 0.9294], ["O", 0.5085, 0.8457, 0.6736], ["O", 0.6158, 0.4649, 0.0923], ["O", 0.0483, 0.9173, 0.5933], ["O", 0.2471, 0.5807, 0.947], ["O", 0.2219, 0.7727, 0.8479], ["O", 0.1734, 0.2256, 0.3157], ["Si", 0.4913, 0.1462, 0.2712], ["O", 0.8911, 0.6193, 0.9191], ["Si", 0.455, 0.924, 0.1743], ["Si", 0.909, 0.0093, 0.309], ["O", 0.4658, 0.191, 0.1436], ["O", 0.0886, 0.1526, 0.9325], ["O", 0.4533, 0.4218, 0.2583], ["O", 0.5123, 0.9127, 0.8832], ["Si", 0.6731, 0.1933, 0.5917], ["Si", 0.037, 0.838, 0.4781], ["O", 0.6209, 0.2958, 0.9438], ["O", 0.8275, 0.828, 0.9118], ["O", 0.2359, 0.126, 0.5014], ["O", 0.9021, 0.5242, 0.4227], ["Si", 0.1311, 0.6931, 0.3051], ["O", 0.0351, 0.7517, 0.2272], ["O", 0.4901, 0.4837, 0.6844], ["O", 0.7425, 0.1571, 0.7049], ["O", 0.2544, 0.0597, 0.8019], ["O", 0.8226, 0.0666, 0.8812], ["O", 0.5487, 0.8698, 0.083], ["O", 0.5176, 0.4371, 0.4706], ["O", 0.7858, 0.057, 0.3423], ["O", 0.5793, 0.4987, 0.8839], ["Si", 0.5686, 0.4139, 0.5967], ["O", 0.751, 0.244, 0.4854], ["O", 0.2247, 0.5752, 0.5778], ["Si", 0.1391, 0.2444, 0.0207], ["Si", 0.0198, 0.4631, 0.3876], ["Si", 0.9611, 0.6061, 0.7973], ["O", 0.983, 0.1265, 0.2786], ["O", 0.1448, 0.7746, 0.418], ["O", 0.2772, 0.3624, 0.5955], ["O", 0.3828, 0.1777, 0.3529], ["O", 0.0195, 0.7285, 0.7674], ["O", 0.6443, 0.6374, 0.7244], ["P", 0.5407, 0.9353, 0.7515], ["Si", 0.3839, 0.6835, 0.2481], ["Si", 0.4275, 0.4821, 0.3805], ["O", 0.9469, 0.1008, 0.5221], ["O", 0.4777, 0.0527, 0.7345], ["O", 0.4398, 0.6104, 0.1436], ["O", 0.2958, 0.4476, 0.413], ["O", 0.3677, 0.9964, 0.0946], ["O", 0.275, 0.43, 0.7962], ["O", 0.9958, 0.3432, 0.3142], ["O", 0.8646, 0.9809, 0.6822], ["O", 0.4154, 0.8152, 0.2457], ["O", 0.979, 0.9248, 0.3898], ["Si", 0.3765, 0.1305, 0.0585], ["P", 0.5208, 0.8077, 0.9696], ["P", 0.8916, 0.7424, 0.9742], ["Si", 0.3767, 0.121, 0.8016], ["O", 0.415, 0.6449, 0.8057], ["O", 0.8684, 0.5705, 0.7028], ["O", 0.9538, 0.7324, 0.5066], ["O", 0.3644, 0.2453, 0.7396], ["O", 0.632, 0.0833, 0.5145], ["O", 0.5138, 0.0094, 0.2632], ["Si", 0.4828, 0.4803, 0.1378], ["P", 0.7791, 0.0452, 0.7683], ["O", 0.392, 0.7687, 0.9835], ["O", 0.4408, 0.4106, 0.022], ["P", 0.9768, 0.0298, 0.6197], ["O", 0.1492, 0.3743, 0.9759], ["Si", 0.532, 0.577, 0.7792], ["Si", 0.6992, 0.1416, 0.4044], ["O", 0.0918, 0.5606, 0.3243], ["O", 0.8844, 0.9198, 0.2047], ["O", 0.0264, 0.7675, 0.9816], ["O", 0.2443, 0.0183, 0.3055]]}, "structure_after_r2scan": {"lattice_angstrom": [[11.442, 0.193, 0.079], [0.193, 11.573, -0.064], [0.079, -0.064, 12.125]], "sites_fractional": [["Si", 0.3176, 0.6922, 0.9003], ["P", 0.2249, 0.4556, 0.5226], ["Si", 0.8549, 0.6609, 0.4425], ["O", 0.053, 0.0883, 0.707], ["Si", 0.8952, 0.7723, 0.2186], ["O", 0.7067, 0.4564, 0.6099], ["P", 0.2588, 0.1222, 0.3718], ["O", 0.2465, 0.1942, 0.066], ["O", 0.4288, 0.6196, 0.3621], ["O", 0.06, 0.5271, 0.8299], ["O", 0.252, 0.6674, 0.2289], ["Si", 0.0797, 0.815, 0.8694], ["O", 0.6093, 0.2018, 0.3121], ["O", 0.0436, 0.2647, 0.1297], ["O", 0.5691, 0.2819, 0.6207], ["O", 0.6826, 0.9548, 0.7602], ["O", 0.8236, 0.7177, 0.3227], ["O", 0.8492, 0.7139, 0.1047], ["P", 0.2567, 0.3245, 0.7238], ["Si", 0.1771, 0.4821, 0.891], ["P", 0.5679, 0.3974, 0.9715], ["Si", 0.7446, 0.5851, 0.6458], ["O", 0.7494, 0.6584, 0.5316], ["O", 0.6052, 0.7047, 0.9443], ["O", 0.0679, 0.9516, 0.8665], ["O", 0.1426, 0.2761, 0.7453], ["O", 0.1053, 0.4042, 0.4856], ["P", 0.0505, 0.2353, 0.2536], ["Si", 0.1125, 0.0755, 0.828], ["O", 0.4199, 0.1413, 0.9354], ["O", 0.5152, 0.8384, 0.6886], ["O", 0.625, 0.4542, 0.0802], ["O", 0.0617, 0.915, 0.5818], ["O", 0.2477, 0.584, 0.9516], ["O", 0.2171, 0.7806, 0.8591], ["O", 0.1747, 0.2259, 0.2945], ["Si", 0.4906, 0.1487, 0.2674], ["O", 0.874, 0.6348, 0.9145], ["Si", 0.4551, 0.923, 0.1752], ["Si", 0.9133, 0.0059, 0.3024], ["O", 0.4592, 0.1941, 0.1452], ["O", 0.0766, 0.1667, 0.9268], ["O", 0.4684, 0.4216, 0.2592], ["O", 0.5222, 0.9071, 0.892], ["Si", 0.6703, 0.1894, 0.5845], ["Si", 0.0445, 0.8375, 0.4687], ["O", 0.6129, 0.284, 0.9369], ["O", 0.8082, 0.8481, 0.9417], ["O", 0.2185, 0.1395, 0.4858], ["O", 0.9037, 0.526, 0.4262], ["Si", 0.1344, 0.68, 0.301], ["O", 0.0311, 0.7351, 0.2284], ["O", 0.4888, 0.4896, 0.6777], ["O", 0.7381, 0.1474, 0.6931], ["O", 0.2539, 0.0615, 0.8117], ["O", 0.8341, 0.0777, 0.8656], ["O", 0.5525, 0.863, 0.087], ["O", 0.5321, 0.4424, 0.4677], ["O", 0.7885, 0.0559, 0.3424], ["O", 0.567, 0.4886, 0.8793], ["Si", 0.5733, 0.4177, 0.5928], ["O", 0.7481, 0.2436, 0.4823], ["O", 0.214, 0.5709, 0.5713], ["Si", 0.1292, 0.2512, 0.0179], ["Si", 0.0215, 0.4563, 0.3881], ["Si", 0.9547, 0.6184, 0.801], ["O", 0.984, 0.1233, 0.2661], ["O", 0.1514, 0.7637, 0.409], ["O", 0.2813, 0.3601, 0.601], ["O", 0.3822, 0.1816, 0.352], ["O", 0.011, 0.7428, 0.7753], ["O", 0.6455, 0.6348, 0.7316], ["P", 0.5485, 0.9284, 0.7642], ["Si", 0.3892, 0.6823, 0.2484], ["Si", 0.4368, 0.4809, 0.3798], ["O", 0.9457, 0.1015, 0.5271], ["O", 0.4836, 0.0488, 0.7475], ["O", 0.4596, 0.6121, 0.1496], ["O", 0.3074, 0.4381, 0.419], ["O", 0.3671, 0.9963, 0.0959], ["O", 0.2737, 0.4345, 0.7971], ["O", 0.987, 0.3404, 0.3135], ["O", 0.8753, 0.9725, 0.6802], ["O", 0.4127, 0.8168, 0.2467], ["O", 0.9916, 0.9293, 0.3829], ["Si", 0.3734, 0.1312, 0.0602], ["P", 0.527, 0.801, 0.9764], ["P", 0.8778, 0.7513, 0.9834], ["Si", 0.3783, 0.1215, 0.8118], ["O", 0.4122, 0.6496, 0.8086], ["O", 0.873, 0.5781, 0.7021], ["O", 0.9514, 0.7404, 0.4983], ["O", 0.3655, 0.2444, 0.747], ["O", 0.626, 0.0836, 0.5051], ["O", 0.518, 0.0102, 0.2574], ["Si", 0.4945, 0.4767, 0.1394], ["P", 0.786, 0.0428, 0.7615], ["O", 0.3937, 0.7679, 0.9886], ["O", 0.4383, 0.4111, 0.03], ["P", 0.9853, 0.0272, 0.6161], ["O", 0.1462, 0.3815, 0.9766], ["Si", 0.5291, 0.5738, 0.7782], ["Si", 0.6967, 0.1434, 0.4007], ["O", 0.1001, 0.5464, 0.3233], ["O", 0.8843, 0.9123, 0.2061], ["O", 0.0161, 0.7732, 0.9853], ["O", 0.2525, 0.0158, 0.3046]]}, "run_times": ["r²SCAN and HSE06 on the channel's crystal in our DFT code (4 atoms): 11 s on 16 vCPUs (Intel Xeon).", "melt, quench and vibrations of the glass with PET-MAD, 6 runs (107 atoms): 1,689 to 2,292 s each on 4 vCPUs (AMD EPYC).", "r²SCAN relaxation of the glass in our DFT code, 6 runs (107 atoms): 137 to 376 s each on 16 vCPUs (AMD EPYC).", "levels of the glass in our DFT code, once with HSE06 and twice with dielectric-dependent PBE0, 6 runs (107 atoms): 205 to 397 s each on 16 vCPUs (AMD EPYC, Intel Xeon).", "melt and quench of the insulator on the channel with PET-MAD, 10 runs (303 atoms): 661 to 2,036 s each on 16 vCPUs (AMD EPYC, Intel Xeon).", "r²SCAN relaxation of the stack in our DFT code, 10 runs (393 atoms): 378 to 1,848 s each on 16 vCPUs (AMD EPYC, Intel Xeon)."]}